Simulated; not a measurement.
{"formula": "Pd4Bi", "space_group": "Imma", "property": "electric field gradients and quadrupole couplings", "method": {"name": "r²SCAN", "program": "our DFT code", "known_error": "In our tests on 74 crystals, 83 quadrupole couplings of various elements lay typically 10% from the measured ones, and within 25% four times in five, though small ones can be far off."}, "notes": ["The gradients are for atoms at rest. Vzz is the tensor's principal value of largest size. A coupling is the size of eQVzz/h, for the isotope's tabulated quadrupole moment Q (Stone, IAEA, INDC(NDS)-0833, 2021, and for Bi arXiv:2503.19488). A site's number counts its element's sites in the structure's order. The gradients are calculated with harder PAW data than usual, which can change the gradients at elements other than Bi by about a tenth.", "Spin–orbit coupling is left out, which can move the gradients at and beside Bi. In our tests it moved some heavy elements' by next to nothing, and Bi's in Bi₂Se₃ by over half."], "caution": "Some of these results are doubtful; see the notes after them.", "structure": {"cell": {"a": 4.271, "b": 5.616, "c": 14.195}, "sites": [["Pd", "4a", 0, 0, 0], ["Pd", "4e", 0, 0.25, 0.3999], ["Pd", "8h", 0, 0.0089, 0.1936], ["Bi", "4e", 0, 0.25, 0.6095]], "relaxed_in": "r²SCAN", "starting_structure": "a calculated one from the Alexandria database"}, "values": {"sites": {"Pd1": {"Vzz_1e21_V_per_m2": -6.98, "asymmetry": 0.15, "isotope": "105Pd", "quadrupole_coupling_size_MHz": 111, "highest_NQR_line_MHz": 33.3}, "Pd2": {"Vzz_1e21_V_per_m2": -5.78, "asymmetry": 0.68, "isotope": "105Pd", "quadrupole_coupling_size_MHz": 92.2, "highest_NQR_line_MHz": 25.7}, "Pd3": {"Vzz_1e21_V_per_m2": -2.0, "asymmetry": 0.15, "isotope": "105Pd", "quadrupole_coupling_size_MHz": 31.9, "highest_NQR_line_MHz": 9.52}, "Bi": {"Vzz_1e21_V_per_m2": 13.5, "asymmetry": 0.67, "Vzz_axis": "along c (towards a neighbouring Pd)", "isotope": "209Bi", "quadrupole_coupling_size_MHz": 138, "highest_NQR_line_MHz": 22.2}}}, "ground_state": {"method": "r²SCAN", "program": "our DFT code", "energy_above_hull_meV_per_atom": 84, "magnetic_order": "none"}, "notes_on_the_results": {"notes": ["By Löwdin's projections, Bi's p orbital along the axis of Vzz holds 1.00 electrons, and the two across it 1.01 each on average. These counts move charge from anions to cations, so they compare only between sites with like neighbours, and to about 0.03 electron. In our tests an imbalance of under 0.2 electron followed the gradient poorly.", "The gradient at Pd1, Pd2 and Pd3 is what is left of large parts that cancel. In our repeats of gradients over 0.3 × 10²¹ V/m² that passed our other checks, our DFT code's and VASP's sizes differed by over a quarter at 3 of 36 sites of Pd and 12 of 55 of Pt.", "At Pd1, Pd2 and Pd3, a coarser mesh of k-points may change the gradient by up to a quarter, or by 0.04 × 10²¹ V/m² where it is small.", "The remaining notes are on the crystal's structure and ground state.", "Another structure of this formula, one from our own calculations in space group I4/m, lies 81 meV per atom below the crystal."]}, "run_times": {"this_property": ["Our DFT code, r²SCAN single point with electric field gradients, 2 runs (10 atoms, 800 eV cutoff): 37 s (1,125 k-points) and 1.8 min (2,560 k-points) on 16 vCPUs (Intel Xeon).", "Our DFT code, r²SCAN single point (10 atoms, 560 k-points): 41 s on 4 vCPUs (Intel Xeon).", "Together these used 41 vCPU-minutes."]}}